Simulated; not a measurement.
{"subject": "A step of wet etching: the Zr–O bond of Zr(OH)F₂–OZr(OH)₃, attacked in water by HF, with 3 further water molecules", "context": "The cluster is a free molecule that stands for one site of ZrO₂, with no lattice to hold it. A metal starts with at most four neighbours here, fewer than it has in many solids, and so may react far more easily than its film. Its levels include its uptake of water, which is taken to be fast, so they aren't like for like with a nonmetal's. It can take up only the case's own few waters, which it shares with any second metal, so it may still have too few. The etchant is met in dilute HF. Clusters and etchants are crossed systematically, so this needn't be a workable etch, and one step's rate isn't a film's etch rate.", "cluster_smiles": "[OH][Zr]([OH])([OH])[O:2][Zr:1]([OH])([F])[F]", "etchant_smiles": "[FH:3]", "numbered_atoms": "1 is the centre, 2 leaves it, and 3 or an atom like it attacks. Protons on N, O, S and halogens are free to move, so the names are of the starting forms.", "total_charge": 0, "method": {"search": "A learned potential (OrbMol-v2), with a correction for the solvent that we fitted to DFT, searched at random for the complexes, intermediates and saddles, with protons passing directly or by way of the other molecules. It kept only paths on which the named etchant breaks the named bond, though a water may bind the centre too, and which leave the cluster's other bonds whole. So an attack by another of the molecules, on another bond or on a capping group may be faster. It also left out structures with a further bridge to a metal, which can be much lower. Most of that search ran on a quicker network that we taught to copy the potential, which then refined the lowest. A second search tried more of the waters on each metal, and other ways of sharing them and their protons, at the minima and saddles of the likelier paths, and a third did so again at those that then seemed to decide the barrier. DFT converged those that seemed clearly lower, and ωB97M-V chose among them. B3LYP-D4 binds each of a metal's ligands about 10 kJ/mol more weakly than ωB97M-V. That, and its liking for H₃O⁺, were then allowed for in choosing those forms, the paths and the side wells. All structures are closed shells, so no path by way of radicals, or of the solid's own electrons and holes, was searched.", "structures_and_vibrations": "B3LYP-D4 in PySCF, in a C-PCM continuum of water with SMD's radii (but at least 2 Å for metals), then converged the lowest candidates, followed each saddle downhill to both its ends by relaxations in short steps, and gave the vibrations, by differences of its forces. Its basis is def2-SVP on H to F, and def2-TZVP on heavier atoms without the main groups' f functions, with diffuse functions on N, chalcogens and halogens. Every structure, vibration and energy here is from DFT or beyond. ", "energies": "Final energies are single points by PySCF, in the def2-TZVPD basis with density fitting, in SMD's continuum of water at 25 °C, with SMD18's radii for Br and I and at least 2 Å for each metal. Elements past Kr have def2's scalar-relativistic core potentials, and there is no other relativity, no spin–orbit coupling and no counterpoise correction. The second continuum is C-PCM, with 1.2 times the van der Waals radii (1.32 Å for H, and at least 2.4 Å for metals) and no surface tensions. The values in a vacuum are on the same structures. There most ions with two or more negative charges don't bind their last electrons, which only the basis holds in. CCSD(T) is a composite estimate of its basis limit in a vacuum, with ωB97M-V's solvation energy added: Hartree–Fock in quadruple zeta, MP2's correlation extrapolated from triple and quadruple zeta (both by PySCF), and Psi4's DLPNO-CCSD(T) less its local MP2 in triple zeta, with its normal cut-offs, but for a tight one on pairs and looser ones on triples. The bases are jun-cc-pV(n+d)Z for H, B to F and Al to Cl, cc-pwCVnZ for the d block, and aug-cc-pwCVnZ less its highest diffuse shell for the heavier p block, with core potentials from Cu on. The d block's outer cores and the heavier p block's d shells are correlated, and other cores are frozen. On 14 small reactions of ours, the local approximation was 0.014 eV (0.6% of their mean size) from canonical CCSD(T) on average, and at most 0.04 eV (3%), and bound every complex a little too weakly.", "charges_and_bond_orders": "Charges, Wiberg's bond orders (both in intrinsic atomic orbitals) and frontier levels are ωB97M-V's in SMD. Atoms are numbered by their lines in that point's own structure, and angles are in degrees.", "free_energies": "A free energy adds to each method's energy the zero-point and thermal terms of a rigid rotor and harmonic oscillator, with Grimme's free-rotor entropy for soft modes, at 1 mol/L. Each state is the lowest arrangement that was found for it, with no symmetry number or entropy of conformers, so values are for one bond. Changes of conformer and of hydrogen bonds, the moves of protons away from an intermediate's centre or within the reactants' and products' complexes, and a metal's uptake of water are all taken to be fast.", "barriers_and_rates": "The barrier is the largest rise in free energy along the path, from the separate reactants, their complex, or any intermediate that is reached before that rise's top. B3LYP-D4, with estimated thermal terms, judges which minima off the path are so reached. But where such a minimum seemed deep enough to raise the barrier, and its way in lay within about 30 kJ/mol of that top, ωB97M-V at 25 °C settles it for all methods. Every method's barrier is along the path that is lowest by ωB97M-V, which needn't be its own lowest. Rates are Eyring's, with no tunnelling or recrossing. The continuum is that of pure water at 25 °C at every temperature, which is a rough stand-in for a hot or concentrated bath, and its own entropy is counted in the energy. Bringing molecules together costs a gas's entropy here, so a barrier from the separate reactants probably grows too fast with temperature, by roughly 15 kJ/mol in 100 K, and these rates give no reliable activation energy."}, "known_errors": "These calculations missed their check against measurements, in every method. On 31 measured rates of molecules in water, ωB97M-V's barriers are 13 kJ/mol (17%) off on average, which is over a hundredfold in rate. It orders 49 of 53 clearly different pairs of molecules' rates rightly, but its differences are about as far off as the measured ones are large. Against 19 etch rates of Si, Ge and their compounds, each taken as one site's barrier, it's 27 kJ/mol (30%) off, and orders only 16 of 21 clear pairs rightly, so it doesn't predict selectivities. Its 22 activation energies are 30 kJ/mol (51%) too low on average. No molecule tested an oxidation, fluoride's attack on Si, or any bond of Si or Ge but Si–O, and nothing tested HfO₂, ZrO₂, a low-k film or any III–V compound but AlN. For metals, ωB97M-V's barriers are 15 kJ/mol (29%) too low on average for eight exchanges on dissolved Al and Ga. Against nine etch rates of metals' oxides they are 44 (54%) too low, and order only 8 of 14 clear pairs rightly. In our own tests, three new searches in place of the one, with an earlier and less thorough way of following them up, moved 102 barriers by 4 kJ/mol (6%) on average, 13 of them by over 10, and by at most 26. Converging and vibrating the structures again in a triple-zeta basis on every atom moved 21 smaller cases' barriers by 1.2 kJ/mol (1.4%) on average, and by at most 4. The forces leave out the grid's response. Adding it, on a finer grid, moved 34 structures' free energies by 0.3 kJ/mol on average (0.4% of a typical barrier), and by at most 3.", "separate_reactants": {"about": "The zero of every level is the cluster alone at 1 mol/L, and the etchant together with its waters at 1 mol/L, each in the continuum. Its metal has taken up no more water there, so the other levels include any that it then binds.", "cluster": {"centre": "Zr6", "centre's_charge": 1.95, "centre's_neighbours": [{"atoms": "Zr6–O5", "group": "O(Zr), which leaves", "length_ang": 1.943, "bond_order": 0.98, "charge": -0.83, "hydrogen_bonds_accepted": 0}, {"atoms": "Zr6–O7", "group": "OH", "length_ang": 1.963, "bond_order": 0.93, "charge": -0.86, "hydrogen_bonds_accepted": 0, "angle_from_the_leaving_atom": 101}, {"atoms": "Zr6–F8", "group": "F", "length_ang": 1.972, "bond_order": 0.7, "charge": -0.57, "hydrogen_bonds_accepted": 0, "angle_from_the_leaving_atom": 111}, {"atoms": "Zr6–F9", "group": "F", "length_ang": 1.972, "bond_order": 0.7, "charge": -0.57, "hydrogen_bonds_accepted": 0, "angle_from_the_leaving_atom": 111}], "highest_filled_eV": -11.079, "lowest_empty_eV": 0.494}, "etchant_with_its_waters": {"molecules": "HF + 3 H₂O", "highest_filled_eV": -11.694}}, "mechanism": "binding first: the metal takes a new group, beside its waters or in place of one, and the bond breaks afterwards", "lowest_path_found": [{"point": "the reactants' complex", "molecules": "Zr₂H₁₁O₈F₂⁺ + F⁻", "free_energy_at_25_C_kJ_per_mol": {"ωB97M-V": -84.7, "PBE0-D3(BJ)": -65.6, "r²SCAN-D4": -81.5, "LC-ωPBE-D3(BJ)": -82.5, "ωB97M-V in C-PCM": -120.6}, "energy_without_thermal_terms_by_ωB97M-V_kJ_per_mol": -153.5, "centre": "Zr6", "centre's_charge": 1.8, "centre's_neighbours": [{"atoms": "Zr6–O5", "group": "O(Zr), which leaves", "length_ang": 2.014, "bond_order": 0.79, "charge": -0.83, "hydrogen_bonds_accepted": 0}, {"atoms": "Zr6–O7", "group": "OH₂", "length_ang": 2.327, "bond_order": 0.3, "charge": -0.73, "hydrogen_bonds_accepted": 0, "angle_from_the_leaving_atom": 88}, {"atoms": "Zr6–F8", "group": "F", "length_ang": 1.985, "bond_order": 0.69, "charge": -0.57, "hydrogen_bonds_accepted": 0, "angle_from_the_leaving_atom": 99}, {"atoms": "Zr6–F9", "group": "F", "length_ang": 2.02, "bond_order": 0.62, "charge": -0.61, "hydrogen_bonds_accepted": 0, "angle_from_the_leaving_atom": 163}, {"atoms": "Zr6–O11", "group": "OH₂", "length_ang": 2.257, "bond_order": 0.36, "charge": -0.74, "hydrogen_bonds_accepted": 0, "angle_from_the_leaving_atom": 84}, {"atoms": "Zr6–O13", "group": "OH", "length_ang": 2.046, "bond_order": 0.72, "charge": -0.84, "hydrogen_bonds_accepted": 1, "angle_from_the_leaving_atom": 92}]}, {"point": "saddle 1", "what": "Between the two ends of its descents, Zr6–F10 forms and H18 moves from F10 to O1.", "unstable_mode_per_cm": "57i", "that_mode_mostly_changes": ["Zr6–F10"], "free_energy_at_25_C_kJ_per_mol": {"ωB97M-V": -66.9, "PBE0-D3(BJ)": -45.1, "r²SCAN-D4": -62.9, "LC-ωPBE-D3(BJ)": -62.8, "ωB97M-V in C-PCM": -114.0}, "energy_without_thermal_terms_by_ωB97M-V_kJ_per_mol": -122.9, "centre": "Zr6", "centre's_charge": 1.83, "centre's_neighbours": [{"atoms": "Zr6–O5", "group": "O(Zr), which leaves", "length_ang": 1.968, "bond_order": 0.89, "charge": -0.82, "hydrogen_bonds_accepted": 0}, {"atoms": "Zr6–O7", "group": "OH₂", "length_ang": 2.269, "bond_order": 0.35, "charge": -0.74, "hydrogen_bonds_accepted": 0, "angle_from_the_leaving_atom": 84}, {"atoms": "Zr6–F8", "group": "F", "length_ang": 1.998, "bond_order": 0.66, "charge": -0.59, "hydrogen_bonds_accepted": 0, "angle_from_the_leaving_atom": 96}, {"atoms": "Zr6–F9", "group": "F", "length_ang": 2.005, "bond_order": 0.63, "charge": -0.61, "hydrogen_bonds_accepted": 0, "angle_from_the_leaving_atom": 137}, {"atoms": "Zr6–F10", "group": "FH", "length_ang": 3.345, "bond_order": 0.04, "charge": -0.6, "hydrogen_bonds_accepted": 0, "angle_from_the_leaving_atom": 70}, {"atoms": "Zr6–O11", "group": "OH", "length_ang": 1.981, "bond_order": 0.9, "charge": -0.85, "hydrogen_bonds_accepted": 0, "angle_from_the_leaving_atom": 111}], "other_changing_bonds": [{"atoms": "O1–H18", "length_ang": 1.363, "bond_order": 0.29}, {"atoms": "F10–H18", "length_ang": 1.033, "bond_order": 0.52}]}, {"point": "intermediate 1", "what": "an intermediate with the bond whole, and a new group other than water on the metal", "molecules": "Zr₂H₁₁O₈F₃", "free_energy_at_25_C_kJ_per_mol": {"ωB97M-V": -142.5, "PBE0-D3(BJ)": -110.4, "r²SCAN-D4": -134.2, "LC-ωPBE-D3(BJ)": -135.4, "ωB97M-V in C-PCM": -198.2}, "energy_without_thermal_terms_by_ωB97M-V_kJ_per_mol": -209.6, "centre": "Zr6", "centre's_charge": 1.82, "centre's_neighbours": [{"atoms": "Zr6–O5", "group": "O(Zr), which leaves", "length_ang": 1.991, "bond_order": 0.85, "charge": -0.84, "hydrogen_bonds_accepted": 0}, {"atoms": "Zr6–O7", "group": "OH₂", "length_ang": 2.268, "bond_order": 0.35, "charge": -0.74, "hydrogen_bonds_accepted": 0, "angle_from_the_leaving_atom": 84}, {"atoms": "Zr6–F8", "group": "F", "length_ang": 1.991, "bond_order": 0.68, "charge": -0.58, "hydrogen_bonds_accepted": 0, "angle_from_the_leaving_atom": 99}, {"atoms": "Zr6–F9", "group": "F", "length_ang": 1.993, "bond_order": 0.67, "charge": -0.59, "hydrogen_bonds_accepted": 0, "angle_from_the_leaving_atom": 100}, {"atoms": "Zr6–F10", "group": "F", "length_ang": 2.031, "bond_order": 0.59, "charge": -0.63, "hydrogen_bonds_accepted": 0, "angle_from_the_leaving_atom": 158}, {"atoms": "Zr6–O11", "group": "OH₂", "length_ang": 2.276, "bond_order": 0.34, "charge": -0.73, "hydrogen_bonds_accepted": 0, "angle_from_the_leaving_atom": 84}]}, {"point": "saddle 2", "what": "Between the two ends of its descents, H22 moves from O12 to O5.", "unstable_mode_per_cm": "1221i", "that_mode_mostly_changes": ["O12–H22", "O5–H22"], "free_energy_at_25_C_kJ_per_mol": {"ωB97M-V": -90.6, "PBE0-D3(BJ)": -65.1, "r²SCAN-D4": -88.0, "LC-ωPBE-D3(BJ)": -89.0, "ωB97M-V in C-PCM": -145.8}, "energy_without_thermal_terms_by_ωB97M-V_kJ_per_mol": -148.1, "centre": "Zr6", "centre's_charge": 1.85, "centre's_neighbours": [{"atoms": "Zr6–O5", "group": "OH(Zr), which leaves", "length_ang": 2.019, "bond_order": 0.75, "charge": -0.87, "hydrogen_bonds_accepted": 0}, {"atoms": "Zr6–O7", "group": "OH₂", "length_ang": 2.275, "bond_order": 0.34, "charge": -0.73, "hydrogen_bonds_accepted": 0, "angle_from_the_leaving_atom": 83}, {"atoms": "Zr6–F8", "group": "F", "length_ang": 2.015, "bond_order": 0.62, "charge": -0.61, "hydrogen_bonds_accepted": 0, "angle_from_the_leaving_atom": 158}, {"atoms": "Zr6–F9", "group": "F", "length_ang": 1.986, "bond_order": 0.69, "charge": -0.58, "hydrogen_bonds_accepted": 0, "angle_from_the_leaving_atom": 100}, {"atoms": "Zr6–F10", "group": "F", "length_ang": 1.983, "bond_order": 0.7, "charge": -0.57, "hydrogen_bonds_accepted": 0, "angle_from_the_leaving_atom": 98}, {"atoms": "Zr6–O11", "group": "OH₂", "length_ang": 2.264, "bond_order": 0.35, "charge": -0.73, "hydrogen_bonds_accepted": 0, "angle_from_the_leaving_atom": 83}], "other_changing_bonds": [{"atoms": "O5–H22", "length_ang": 1.181, "bond_order": 0.43}, {"atoms": "O12–H22", "length_ang": 1.258, "bond_order": 0.37}]}, {"point": "intermediate 2", "what": "an intermediate with the bond whole, and a new group other than water on the metal", "molecules": "Zr₂H₁₁O₈F₃", "free_energy_at_25_C_kJ_per_mol": {"ωB97M-V": -145.3, "PBE0-D3(BJ)": -111.2, "r²SCAN-D4": -132.7, "LC-ωPBE-D3(BJ)": -140.7, "ωB97M-V in C-PCM": -196.7}, "energy_without_thermal_terms_by_ωB97M-V_kJ_per_mol": -206.2, "centre": "Zr6", "centre's_charge": 1.86, "centre's_neighbours": [{"atoms": "Zr6–O5", "group": "OH(Zr), which leaves", "length_ang": 2.165, "bond_order": 0.47, "charge": -0.83, "hydrogen_bonds_accepted": 0}, {"atoms": "Zr6–O7", "group": "OH", "length_ang": 2.068, "bond_order": 0.65, "charge": -0.85, "hydrogen_bonds_accepted": 1, "angle_from_the_leaving_atom": 87}, {"atoms": "Zr6–F8", "group": "F", "length_ang": 1.999, "bond_order": 0.67, "charge": -0.59, "hydrogen_bonds_accepted": 0, "angle_from_the_leaving_atom": 172}, {"atoms": "Zr6–F9", "group": "F", "length_ang": 2.017, "bond_order": 0.62, "charge": -0.61, "hydrogen_bonds_accepted": 0, "angle_from_the_leaving_atom": 90}, {"atoms": "Zr6–F10", "group": "F", "length_ang": 1.985, "bond_order": 0.69, "charge": -0.58, "hydrogen_bonds_accepted": 0, "angle_from_the_leaving_atom": 92}, {"atoms": "Zr6–O11", "group": "OH₂", "length_ang": 2.279, "bond_order": 0.33, "charge": -0.74, "hydrogen_bonds_accepted": 0, "angle_from_the_leaving_atom": 84}]}, {"point": "saddle 3", "what": "Between the two ends of its descents, Zr6–O5 breaks.", "unstable_mode_per_cm": "59i", "that_mode_mostly_changes": ["O5–Zr6"], "free_energy_at_25_C_kJ_per_mol": {"ωB97M-V": -91.9, "PBE0-D3(BJ)": -63.2, "r²SCAN-D4": -83.5, "LC-ωPBE-D3(BJ)": -85.7, "ωB97M-V in C-PCM": -133.3}, "energy_without_thermal_terms_by_ωB97M-V_kJ_per_mol": -151.0, "centre": "Zr6", "centre's_charge": 1.88, "centre's_neighbours": [{"atoms": "Zr6–O5", "group": "OH(Zr), which leaves", "length_ang": 3.22, "bond_order": 0.05, "charge": -0.83, "hydrogen_bonds_accepted": 0}, {"atoms": "Zr6–O7", "group": "OH", "length_ang": 1.971, "bond_order": 0.93, "charge": -0.83, "hydrogen_bonds_accepted": 0, "angle_from_the_leaving_atom": 169}, {"atoms": "Zr6–F8", "group": "F", "length_ang": 2.055, "bond_order": 0.53, "charge": -0.59, "hydrogen_bonds_accepted": 1, "angle_from_the_leaving_atom": 79}, {"atoms": "Zr6–F9", "group": "F", "length_ang": 2.003, "bond_order": 0.64, "charge": -0.61, "hydrogen_bonds_accepted": 0, "angle_from_the_leaving_atom": 84}, {"atoms": "Zr6–F10", "group": "F", "length_ang": 2.009, "bond_order": 0.62, "charge": -0.59, "hydrogen_bonds_accepted": 1, "angle_from_the_leaving_atom": 60}, {"atoms": "Zr6–O11", "group": "OH", "length_ang": 2.055, "bond_order": 0.68, "charge": -0.85, "hydrogen_bonds_accepted": 1, "angle_from_the_leaving_atom": 77}]}, {"point": "the products' complex", "molecules": "ZrH₅O₃F₃ + ZrH₆O₅", "free_energy_at_25_C_kJ_per_mol": {"ωB97M-V": -103.8, "PBE0-D3(BJ)": -81.1, "r²SCAN-D4": -98.3, "LC-ωPBE-D3(BJ)": -103.1, "ωB97M-V in C-PCM": -151.4}, "energy_without_thermal_terms_by_ωB97M-V_kJ_per_mol": -167.0, "centre": "Zr6", "centre's_charge": 1.87, "centre's_neighbours": [{"atoms": "Zr6–O5", "group": "OH(Zr), which leaves", "length_ang": 4.296, "bond_order": 0, "charge": -0.84, "hydrogen_bonds_accepted": 1}, {"atoms": "Zr6–O7", "group": "OH₂", "length_ang": 2.228, "bond_order": 0.38, "charge": -0.72, "hydrogen_bonds_accepted": 0}, {"atoms": "Zr6–F8", "group": "F", "length_ang": 2.01, "bond_order": 0.63, "charge": -0.6, "hydrogen_bonds_accepted": 0}, {"atoms": "Zr6–F9", "group": "F", "length_ang": 1.982, "bond_order": 0.69, "charge": -0.57, "hydrogen_bonds_accepted": 0}, {"atoms": "Zr6–F10", "group": "F", "length_ang": 1.983, "bond_order": 0.7, "charge": -0.57, "hydrogen_bonds_accepted": 0}, {"atoms": "Zr6–O11", "group": "OH", "length_ang": 2.061, "bond_order": 0.67, "charge": -0.85, "hydrogen_bonds_accepted": 1}, {"atoms": "Zr6–O13", "group": "OH₂", "length_ang": 2.234, "bond_order": 0.38, "charge": -0.73, "hydrogen_bonds_accepted": 0}]}], "barrier": {"at_25_C_kJ_per_mol": {"ωB97M-V": 53.4, "PBE0-D3(BJ)": 47.9, "r²SCAN-D4": 50.7, "LC-ωPBE-D3(BJ)": 55.1, "ωB97M-V in C-PCM": 65.0}, "range_over_the_methods_kJ_per_mol": 17.1, "that_range_as_percent_of_ωB97M-V's_barrier": 32, "by_ωB97M-V_it_runs": "from intermediate 2 to saddle 3", "its_parts_by_ωB97M-V_kJ_per_mol": {"energy_in_a_vacuum": 55.2, "the_continuum": 0.1, "zero_point_energy": -2.4, "thermal_enthalpy": -0.6, "minus_T_times_entropy": 1.2}, "the_same_rise_by_the_structures'_B3LYP-D4_kJ_per_mol": 52.9}, "rates": [{"celsius": 25, "barrier_by_ωB97M-V_kJ_per_mol": 53.4, "log10_of_the_rate_per_second_with_1_mol_per_L_of_etchant": {"ωB97M-V": 3.4, "PBE0-D3(BJ)": 4.4, "r²SCAN-D4": 3.9, "LC-ωPBE-D3(BJ)": 3.1, "ωB97M-V in C-PCM": 1.4}}, {"celsius": 80, "barrier_by_ωB97M-V_kJ_per_mol": 53.6, "log10_of_the_rate_per_second_with_1_mol_per_L_of_etchant": {"ωB97M-V": 4.9, "PBE0-D3(BJ)": 5.7, "r²SCAN-D4": 5.4, "LC-ωPBE-D3(BJ)": 4.7, "ωB97M-V in C-PCM": 3.2}}], "net_reaction": {"about": "That bond's reaction with the neutral reagent, between separate molecules in the continuum with no explicit water, each at 1 mol/L but for water, which is pure. Against eight measured equilibria, ωB97M-V's net reactions are 28 kJ/mol (109%) too favourable for the four in which HF replaces a borate's OH, and 6 (47%) off on average for the rest. Against the NBS tables (Wagman et al., J. Phys. Chem. Ref. Data 11, Suppl. 2, 1982), ωB97M-V in SMD hydrates a lone HF 14 kJ/mol (43%) too weakly, and a water 4 kJ/mol (16%) too strongly, which by itself makes the side with HF too high.", "smiles": "F + [OH][Zr]([OH])([OH])[O][Zr]([OH])([F])[F] >> [OH][Zr]([F])([F])[F] + [OH][Zr]([OH])([OH])[OH]", "free_energy_at_25_C_kJ_per_mol": {"ωB97M-V": -43.6, "PBE0-D3(BJ)": -38.9, "r²SCAN-D4": -42.2, "LC-ωPBE-D3(BJ)": -46.6, "CCSD(T)": -33.0, "ωB97M-V in C-PCM": -42.5}, "energy_without_thermal_terms_by_ωB97M-V_kJ_per_mol": -17.0}, "other_saddles_or_held_points": {"about": "These are the structures' own B3LYP-D4 energies, with no thermal terms, above the reactants' complex. None is on the paths above.", "list": [{"between": ["the products' complex", "an intermediate with the bond whole, and a new group other than water on the metal"], "is_a_saddle": true, "energy_kJ_per_mol": 30.4, "changing_bonds_ang": ["O–Zr 3.00"]}, {"between": ["intermediate 2", "an intermediate with the bond whole, and a new group other than water on the metal"], "is_a_saddle": true, "energy_kJ_per_mol": 32.0, "changing_bonds_ang": ["O–H 1.29", "O–H 1.55", "O–H 1.03", "O–H 1.15"]}, {"between": ["the reactants' complex", "intermediate 2"], "is_a_saddle": true, "energy_kJ_per_mol": 32.7, "changing_bonds_ang": ["Zr–F 3.06"]}]}, "starts_in_the_search": 10087, "series": ["M(OH)F₂–OM(OH)₃, in which what changes is the element M", "Zr(OH)F₂–OZr(OH)₃ with each etchant"], "structures_ang": {"the separate cluster": ["O 0.223 2.885 -0.393", "Zr -0.241 1.010 -0.826", "O 1.394 -0.092 -1.196", "O -1.429 1.074 -2.418", "O -1.069 0.024 0.686", "Zr -0.503 -1.478 1.780", "O 1.194 -1.950 0.912", "F -1.767 -2.981 1.608", "F -0.160 -0.904 3.635", "H 0.489 3.248 0.464", "H 2.247 0.237 -1.514", "H -1.834 0.324 -2.876", "H 1.455 -1.398 0.137"], "the reactants' complex": ["O 2.829 0.347 0.038", "Zr 1.285 -1.210 0.002", "O 2.520 -2.661 0.586", "O 0.777 -0.869 -1.911", "O 0.220 -0.027 1.109", "Zr -1.589 0.836 0.911", "O -1.252 0.805 -1.391", "F -1.972 1.163 2.831", "F -3.127 1.981 0.275", "F 2.013 2.626 0.134", "O -0.389 2.739 0.738", "O -0.484 -2.596 0.246", "O -2.497 -0.986 0.708", "H 3.626 0.286 -0.510", "H -1.350 -2.088 0.374", "H 0.937 -1.399 -2.705", "H -2.040 0.718 -1.949", "H 2.505 1.351 0.065", "H -0.646 -3.316 -0.384", "H -0.772 3.534 0.336", "H -0.568 0.177 -1.754", "H 0.607 2.707 0.483", "H -3.354 -1.147 0.288", "H 2.722 -2.971 1.480"], "saddle 1": ["O 1.956 1.406 -0.153", "Zr 0.998 -0.369 0.359", "O 1.941 -0.809 2.082", "O 0.233 -0.830 -1.512", "O -0.596 0.627 0.965", "Zr -2.197 1.626 0.407", "O -2.014 0.414 -1.502", "F -2.053 3.036 1.816", "F -2.637 3.034 -0.952", "F 0.554 3.324 -0.455", "O -3.843 0.710 1.017", "O 0.048 -2.455 0.778", "O 2.823 -1.533 -0.554", "H 2.835 1.461 -0.553", "H 2.344 -1.627 2.401", "H 0.285 -1.683 -1.963", "H -2.217 0.826 -2.355", "H 1.186 2.515 -0.338", "H -0.090 -2.725 1.701", "H -3.869 -0.109 1.534", "H -1.150 -0.121 -1.610", "H -0.758 -2.699 0.296", "H 3.447 -2.031 -0.002", "H 2.776 -1.990 -1.408"], "intermediate 1": ["O -1.037 -1.113 0.739", "Zr 0.807 -0.149 0.796", "O 2.443 0.585 1.727", "O 1.647 -1.140 -0.798", "O 0.243 1.360 -0.349", "Zr -0.795 1.679 -2.018", "O -2.244 0.186 -1.114", "F -1.963 3.166 -1.394", "F 0.451 2.902 -2.980", "F -1.911 1.236 -3.656", "O 0.411 -0.080 -2.811", "O 1.275 -2.042 2.145", "O -0.208 0.688 2.739", "H -1.543 -1.439 1.496", "H 2.695 0.587 2.660", "H 1.966 -2.053 -0.792", "H -2.788 -0.376 -1.685", "H -1.865 -0.393 -0.362", "H 1.893 -1.971 2.889", "H 0.039 -0.709 -3.447", "H 0.925 -0.605 -2.111", "H 0.554 -2.620 2.441", "H 0.174 1.479 3.152", "H -1.170 0.820 2.733"], "saddle 2": ["O 0.910 -0.950 1.800", "Zr -0.899 -0.612 0.952", "O -2.893 -0.025 -0.152", "O -0.717 -2.000 -0.548", "O -0.089 0.951 -0.322", "Zr 1.548 1.190 -1.479", "O 2.627 0.348 0.338", "F 3.318 0.728 -2.326", "F 0.693 1.827 -3.154", "F 2.054 3.008 -0.872", "O 1.093 -0.944 -2.084", "O -1.046 1.494 1.732", "O -2.133 -1.337 2.308", "H 1.106 -1.210 2.711", "H -2.836 0.686 -0.811", "H 0.400 -1.445 -1.540", "H 2.058 -0.189 0.977", "H 3.473 -0.115 0.233", "H -1.922 1.909 1.753", "H 1.796 -1.566 -2.326", "H -1.470 -2.328 -1.059", "H -0.510 1.563 0.597", "H -2.897 -1.166 2.872", "H -3.664 0.183 0.400"], "intermediate 2": ["O -2.899 -0.754 -0.187", "Zr -0.779 -1.159 0.727", "O 1.171 -1.206 1.336", "O -1.032 -3.122 0.467", "O -0.479 0.973 0.319", "Zr 1.065 2.206 -0.567", "O 1.234 0.747 -2.022", "F 2.673 3.163 -1.271", "F 1.108 3.339 1.101", "F -0.283 3.353 -1.469", "O 2.492 0.885 0.619", "O -1.736 -0.895 2.447", "O -0.361 -1.176 -1.498", "H -2.934 -0.506 -1.126", "H 1.677 -2.029 1.395", "H -0.880 -3.729 -0.269", "H 2.067 0.460 -2.423", "H -3.477 -0.127 0.277", "H -1.172 1.497 0.750", "H 2.042 0.029 0.940", "H 2.917 1.283 1.395", "H -2.650 -0.766 2.732", "H -0.064 -2.016 -1.880", "H 0.299 -0.450 -1.791"], "saddle 3": ["O -0.484 1.763 -0.497", "Zr -0.956 0.523 1.386", "O -0.813 2.244 2.366", "O -1.861 -0.586 2.762", "O 0.908 -0.178 1.454", "Zr 2.420 -1.044 -1.254", "O 3.557 -1.262 -2.849", "F 1.279 0.521 -1.942", "F 3.176 -2.516 -0.125", "F 3.261 0.286 -0.005", "O 0.656 -2.093 -1.347", "O -3.090 1.127 0.627", "O -1.362 -0.942 -0.263", "H -0.179 2.670 -0.339", "H -0.633 3.162 2.123", "H -2.412 -1.379 2.769", "H 3.444 -1.881 -3.584", "H 0.183 1.337 -1.100", "H 1.753 0.266 1.275", "H 0.657 -3.023 -1.072", "H -3.740 1.360 1.310", "H -3.140 1.830 -0.041", "H -2.044 -0.773 -0.930", "H -0.579 -1.411 -0.725"], "the products' complex": ["O 0.278 1.002 3.708", "Zr 0.171 -0.253 2.146", "O 0.074 -1.954 3.104", "O 1.789 -0.676 0.967", "O -1.635 -0.431 1.189", "Zr -0.075 0.186 -2.766", "O 0.870 -1.284 -1.384", "F -0.698 -1.536 -3.596", "F -1.314 1.359 -3.777", "F 1.411 0.334 -4.071", "O 0.834 1.560 -1.528", "O 0.258 1.702 0.981", "O -1.763 0.150 -1.303", "H 0.125 0.690 4.612", "H -0.061 -2.788 3.564", "H 2.511 -0.037 0.868", "H 0.645 -2.226 -1.389", "H -2.211 -1.178 1.409", "H 1.769 1.797 -1.610", "H -0.434 2.367 1.116", "H 1.265 -1.056 -0.476", "H 0.463 1.672 -0.018", "H -1.716 -0.092 -0.309", "H -2.556 0.690 -1.438"]}, "run_times": ["search by a learned potential (OrbMol-v2) plus a model of solvation (24 atoms): 635 s on 32 vCPUs (AMD EPYC).", "convergence of saddles, with the descents to their ends, by B3LYP-D4 in C-PCM water, in PySCF, 10 runs (24 atoms): 783 to 1,608 s each on 8 vCPUs (AMD EPYC, Intel Xeon).", "relaxation of the lowest candidates by B3LYP-D4 in C-PCM water, in PySCF, 6 runs (13 to 24 atoms): 303 to 627 s each on 8 vCPUs (AMD EPYC, Intel Xeon).", "search by a learned potential (OrbMol-v2) plus a model of solvation, 5 runs (11 to 24 atoms): 117 to 1,715 s each on 16 vCPUs (AMD EPYC).", "vibrations by B3LYP-D4 in C-PCM water, in PySCF, 9 runs (13 to 24 atoms): 209 to 1,541 s each on 16 vCPUs (AMD EPYC).", "def2-TZVPD single points in PySCF, in four functionals in SMD water, and in ωB97M-V also in C-PCM and a vacuum, 13 runs (24 atoms): 599 to 1,259 s each on 8 vCPUs (AMD EPYC, Intel Xeon).", "relaxation of the lowest candidates by B3LYP-D4 in C-PCM water, in PySCF, 8 runs (2 to 11 atoms): 12 to 136 s each on 4 vCPUs (AMD EPYC, Intel Xeon).", "vibrations by B3LYP-D4 in C-PCM water, in PySCF, 5 runs (2 to 11 atoms): 7 to 128 s each on 4 vCPUs (AMD EPYC, Intel Xeon).", "def2-TZVPD single points in PySCF, in four functionals in SMD water, and in ωB97M-V also in C-PCM and a vacuum, 6 runs (2 to 13 atoms): 11 to 458 s each on 4 vCPUs (AMD EPYC, Intel Xeon).", "search by a learned potential (OrbMol-v2) plus a model of solvation, 3 runs (2 to 9 atoms): 11 to 228 s each on 4 vCPUs (AMD EPYC)."]}